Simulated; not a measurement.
{"material": "amorphous Ge₂₈Se₅₅Te₁₇", "family": "selector and phase-change alloys", "design": {"base": "Se", "second": "Te", "second_percent": 17, "third": "Ge", "third_percent": 28, "fourth": null, "fourth_percent": 0}, "nominal_atomic_percent": {"Ge": 28.0, "Se": 55.0, "Te": 17.0}, "method": "One cell of this glass, which learned potentials quenched from the melt and DFT then relaxed. One cell's values scatter about the glass's. The melts were cooled under a load, which was chosen to bring six trial glasses near their measured densities. So fast a quench leaves more disorder than a real glass has, and the composition may really crystallise or unmix. VASP then calculated the cells in r²SCAN+rVV10 at one k-point, without spin. A learned potential proposes how the ions follow a strain or a field, and directions in which it slides are pinned. That can leave one cell's modulus a fifth too high. The moduli are Voigt's averages, an upper bound. Neighbours are counted within 0.4 Å of the sum of their covalent radii but not across four-membered rings, and their means are over the atoms. The mean bond length averages each kind of bond's median. The formation energy is from the elements' crystals and molecules, with no correction. The electrons' responses are plain r²SCAN's. The spectrum is of independent electrons on a finer mesh, with the empty bands raised by HSE06's shift. Tauc's line is fitted where α is 100,000 to 400,000 per cm. The index is at 1550 nm, from that spectrum alone. The index leaves out the defects' absorption, below the Tauc gap or under 0.25 eV in r²SCAN. A nearly gapless cell's index can be a fifth from the others'.", "check_against_measurements": {"summary": "Against measurements on chalcogenide films and glasses, this method's mean error, and its root-mean-square error in a change, were: density 3% low and 4% (32 cases, and 1 with no value); Young's modulus 14% low and 20% (32 cases); index 7% high and 11% (18 cases); dielectric constant κ 4% high and 24% (8 cases, and 2 with no value); Tauc gap 22% low and 29% (27 cases). Over amorphous materials of all sorts, they were 1% high and 2% for 50 bond lengths, and 1% high and 13% for 53 coordination numbers. Between like materials the Tauc gap did no better than predicting no change. There were too few cases to judge dielectric constant κ. No formation energy or thermal conductivity was compared.", "properties": {"density": {"bar": "met", "least_change_taken_as_resolved": "10%"}, "Young's modulus": {"bar": "missed, with an error in a change of 20%, against a bar of 13% and 44% for predicting no change", "least_change_taken_as_resolved": "22%"}, "refractive index": {"bar": "missed, with an error in a change of 11%, against a bar of 3.5% and 22% for predicting no change", "least_change_taken_as_resolved": "13%"}, "mean bond length": {"bar": "missed, with an error in a change of 2.7% among films, against a bar of 2% and 22% for predicting no change", "least_change_taken_as_resolved": "4%"}, "mean coordination number": {"bar": "missed, with an error in a change of 13% (15% among films), against a bar of 10% and 69% for predicting no change", "least_change_taken_as_resolved": "17%"}}, "failed": {"Tauc gap, between like materials": "an error in a change of 29%, against a bar of 9% and 24% for predicting no change"}}, "atoms_in_the_cell": {"Ge": 28, "Se": 55, "Te": 17}, "density_g_per_cm3": 4.299, "youngs_modulus_gpa": 15.766, "mean_coordination": 2.56, "mean_bond_length_angstrom": 2.437, "formation_energy_ev_per_atom": -0.128, "static_dielectric_constant": 10.936, "refractive_index": 2.669, "tauc_gap_ev": 1.213, "bulk_modulus_gpa": 12.54, "shear_modulus_gpa": 6.109, "electronic_dielectric_constant": 6.977, "hse06_gap_between_levels_at_gamma_ev": 1.14, "failures": [], "structure_from_the_learned_potential": {"cubic_cell_side_angstrom": 14.785, "positions_angstrom": {"Ge": [[2.107, 2.24, 5.228], [7.828, 9.722, 13.937], [4.578, 5.402, 7.834], [6.471, 8.541, 12.246], [14.449, 10.361, 5.466], [14.06, 10.294, 13.153], [10.284, 0.817, 10.005], [10.335, 1.253, 3.796], [9.591, 14.659, 0.518], [1.05, 4.354, 8.074], [0.655, 13.689, 13.127], [4.759, 2.065, 12.644], [2.6, 10.945, 5.269], [3.462, 8.206, 0.797], [8.583, 9.503, 5.996], [6.274, 8.559, 8.571], [5.524, 10.847, 5.808], [10.642, 0.342, 7.055], [2.865, 10.757, 12.838], [4.412, 5.531, 13.608], [6.698, 1.251, 9.69], [11.501, 9.959, 6.9], [7.402, 0.677, 5.725], [12.977, 4.977, 10.045], [13.389, 6.549, 13.555], [6.436, 1.13, 0.256], [10.758, 11.7, 13.62], [13.688, 7.276, 7.469]], "Se": [[14.563, 0.739, 1.665], [0.624, 1.036, 14.267], [11.334, 13.992, 13.836], [8.704, 2.562, 5.031], [9.895, 2.284, 8.194], [11.327, 2.584, 2.118], [7.495, 13.886, 14.521], [10.674, 10.89, 1.053], [4.798, 10.159, 11.545], [9.704, 13.974, 2.802], [12.049, 10.601, 11.952], [6.954, 2.017, 2.368], [14.258, 14.321, 11.185], [14.507, 3.204, 9.712], [4.686, 0.57, 10.81], [4.338, 7.34, 9.194], [4.107, 12.747, 5.566], [11.414, 1.876, 11.824], [4.092, 9.157, 4.905], [8.64, 11.498, 12.585], [13.907, 8.551, 14.769], [1.022, 6.716, 8.38], [0.9, 11.265, 3.657], [2.881, 13.109, 12.514], [2.904, 7.33, 13.46], [0.386, 3.788, 5.832], [7.469, 10.981, 4.507], [1.296, 10.442, 7.2], [14.359, 12.169, 14.601], [4.147, 0.841, 14.618], [6.467, 6.2, 12.645], [8.912, 13.717, 6.227], [6.945, 2.754, 13.326], [0.997, 9.939, 11.554], [3.902, 5.757, 5.593], [5.835, 0.873, 7.495], [7.209, 7.673, 6.602], [9.768, 2.266, 0.383], [5.804, 8.253, 1.429], [12.137, 0.897, 5.298], [13.942, 6.833, 11.254], [7.882, 8.592, 10.325], [9.489, 10.677, 7.873], [12.984, 9.231, 8.619], [5.746, 10.851, 8.165], [12.588, 11.756, 5.779], [6.338, 10.481, 0.847], [12.108, 5.586, 7.887], [3.322, 3.903, 12.272], [11.623, 13.971, 8.881], [6.827, 4.586, 7.774], [8.27, 14.547, 10.657], [2.446, 0.716, 7.042], [3.217, 3.679, 8.737], [0.261, 4.916, 14.24]], "Te": [[10.798, 4.262, 11.254], [7.036, 3.803, 10.163], [11.254, 5.433, 14.574], [9.853, 8.573, 0.338], [0.555, 12.801, 9.341], [4.473, 3.375, 4.898], [2.601, 3.318, 1.414], [5.666, 0.271, 3.742], [2.601, 10.599, 0.606], [0.386, 5.162, 1.974], [14.057, 7.81, 4.945], [12.092, 6.382, 2.203], [4.816, 4.835, 1.29], [1.41, 0.263, 3.599], [2.007, 7.348, 2.794], [10.679, 8.386, 5.002], [0.102, 14.435, 7.248]]}}, "structure_relaxed_by_dft": {"cubic_cell_side_angstrom": 14.889, "positions_angstrom": {"Ge": [[2.044, 2.333, 5.264], [7.906, 9.765, 14.088], [4.486, 5.42, 7.896], [6.502, 8.651, 12.383], [14.509, 10.476, 5.529], [14.194, 10.356, 13.218], [10.297, 0.832, 10.079], [10.4, 1.213, 3.835], [9.748, 14.725, 0.515], [0.965, 4.412, 8.15], [0.682, 13.78, 13.173], [4.867, 2.088, 12.696], [2.598, 11.044, 5.36], [3.527, 8.24, 0.787], [8.642, 9.536, 6.173], [6.284, 8.543, 8.709], [5.543, 10.855, 5.886], [10.691, 0.329, 7.129], [2.883, 10.815, 12.913], [4.5, 5.598, 13.65], [6.715, 1.227, 9.685], [11.57, 10.07, 7.015], [7.464, 0.6, 5.757], [13.049, 5.055, 10.186], [13.48, 6.628, 13.716], [6.572, 1.156, 0.252], [10.864, 11.731, 13.702], [13.762, 7.366, 7.562]], "Se": [[14.68, 1.083, 1.5], [0.765, 1.067, 14.228], [11.445, 14.029, 13.889], [8.767, 2.483, 5.113], [9.873, 2.273, 8.24], [11.357, 2.664, 2.228], [7.623, 14.015, 14.609], [10.766, 10.908, 1.027], [4.83, 10.235, 11.627], [9.86, 14.035, 2.799], [12.167, 10.665, 12.018], [6.96, 2.036, 2.41], [14.362, 14.444, 11.256], [14.522, 3.244, 9.778], [4.692, 0.628, 10.826], [4.333, 7.333, 9.319], [4.167, 12.799, 5.704], [11.329, 1.925, 11.959], [4.064, 9.232, 4.94], [8.718, 11.545, 12.709], [13.977, 8.667, 14.884], [0.999, 6.781, 8.423], [0.895, 11.394, 3.747], [2.898, 13.161, 12.55], [2.965, 7.394, 13.536], [0.296, 3.833, 5.904], [7.518, 10.978, 4.638], [1.26, 10.501, 7.263], [14.518, 12.253, 14.651], [4.298, 0.786, 14.632], [6.504, 6.278, 12.581], [8.974, 13.76, 6.331], [7.039, 2.783, 13.411], [1.027, 9.989, 11.611], [3.865, 5.812, 5.63], [5.851, 0.893, 7.475], [7.325, 7.659, 6.791], [9.99, 2.217, 0.371], [5.856, 8.303, 1.462], [12.191, 0.86, 5.359], [14.066, 6.879, 11.391], [7.902, 8.718, 10.446], [9.557, 10.745, 8.029], [13.137, 9.36, 8.684], [5.73, 10.814, 8.246], [12.645, 11.871, 5.864], [6.441, 10.537, 0.924], [12.172, 5.695, 8.029], [3.432, 3.928, 12.34], [11.708, 14.118, 8.972], [6.713, 4.539, 7.808], [8.272, 14.628, 10.684], [2.443, 0.624, 6.871], [3.112, 3.706, 8.809], [0.339, 5.063, 14.356]], "Te": [[10.837, 4.32, 11.339], [7.097, 3.771, 10.17], [11.383, 5.443, 14.707], [9.98, 8.575, 0.289], [0.475, 12.929, 9.379], [4.414, 3.439, 4.932], [2.811, 3.313, 1.334], [5.775, 0.191, 3.746], [2.662, 10.643, 0.582], [0.513, 5.107, 1.972], [14.048, 7.914, 5.007], [12.359, 6.49, 2.184], [4.957, 4.941, 1.224], [1.27, 0.474, 3.532], [1.963, 7.383, 2.742], [10.761, 8.459, 5.131], [0.069, 14.527, 7.257]]}}, "run_times": ["melt and quench on a learned NEP in LAMMPS, and an anneal on PET-MAD-S 1.6, 6 runs (100 atoms): 861 to 904 s each on 4 vCPUs (AMD EPYC).", "r²SCAN+rVV10 relaxation in VASP, 6 runs (100 atoms): 657 to 1,911 s each on 16 vCPUs (AMD EPYC).", "r²SCAN response to a field in VASP, 4 runs (100 atoms): 1,183 to 3,180 s each on 16 vCPUs (AMD EPYC, Intel Xeon).", "r²SCAN+rVV10 force constants in VASP, 4 runs (100 atoms): 715 to 1,008 s each on 16 vCPUs (AMD EPYC, Intel Xeon).", "r²SCAN+rVV10 elastic constants in VASP, 6 runs (100 atoms): 695 to 1,148 s each on 16 vCPUs (AMD EPYC, Intel Xeon).", "HSE06 levels in VASP, 4 runs (100 atoms): 151 to 317 s each on 16 vCPUs (AMD EPYC, Intel Xeon).", "r²SCAN optical spectrum in VASP, 4 runs (100 atoms): 425 to 828 s each on 16 vCPUs (AMD EPYC, Intel Xeon)."]}